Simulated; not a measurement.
{"formula": "NaSn2IBr4", "space_group": "C2/m", "property": "Mössbauer parameters", "of": {"nucleus": "119Sn"}, "method": {"name": "r²SCAN+rVV10", "program": "dft", "known_error": "In our tests its isomer shifts missed 27 measured ones by 0.12 mm/s on average, and its splittings were typically a quarter off, and too large for tin(II)."}, "notes": ["The parameters are for atoms at rest. Velocities are for the γ ray of 23.87 keV. The splitting has the sign of eQVzz, for the excited level's tabulated quadrupole moment Q of −132 mb (Stone, IAEA, INDC(NDS)-0833, 2021).", "The isomer shift is against CaSnO₃ or SnO₂, from the density at the nucleus by a straight line that is fitted to the measured shifts of 27 sites. How well it ranks similar crystals hasn't been tested.", "Spin–orbit coupling is left out, which can move the gradients at and beside Sn and I. In our tests it moved some heavy elements' by next to nothing, and Bi's in Bi₂Se₃ by over half.", "The remaining notes are on the crystal's structure and ground state.", "The gap of a halide in r²SCAN+rVV10 is typically 25 to 35% too narrow, by our tests.", "With spin–orbit coupling a gap in r²SCAN+rVV10 is usually too narrow, so it needn't be nearer the real one than the gap without."], "structure": {"cell": {"a": 13.633, "b": 4.193, "c": 9.287, "beta": 114.07}, "sites": [["Na", "2a", 0, 0, 0], ["Sn", "4i", 0.1911, 0, 0.7293], ["I", "2d", 0, 0.5, 0.5], ["Br", "4i", 0.1753, 0, 0.3144], ["Br", "4i", 0.3701, 0, 0.0533]], "relaxed_in": "r²SCAN+rVV10", "starting_structure": "a calculated one from the Alexandria database"}, "values": {"sites": {"Sn": {"isomer_shift_mm_per_s": 4.1, "quadrupole_splitting_mm_per_s": -0.59, "Vzz_1e21_V_per_m2": 7.01, "asymmetry": 0.36, "Vzz_axis": "at 64° to its shortest bond (to Br)"}}}, "ground_state": {"method": "r²SCAN+rVV10", "program": "dft", "energy_above_hull_meV_per_atom": 30, "magnetic_order": "none"}, "notes_on_the_results": {"notes": ["By Löwdin's projections, Sn's valence shell holds 1.96 s and 1.48 p electrons, of which the p orbital along the axis of Vzz holds 0.44 electrons, and the two across it 0.52 each on average. These counts move charge from anions to cations, so they compare only between sites with like neighbours, and to about 0.03 electron. In our tests an imbalance of under 0.2 electron followed the gradient poorly. In a few test crystals an s electron was worth about +3.6 mm/s of shift, and a p electron −0.4."]}, "run_times": {"this_property": ["r²SCAN+rVV10 single point with electric field gradients (8 atoms, 189 k-points): 22 s on 4 vCPUs (Intel Xeon).", "r²SCAN+rVV10 single point (8 atoms, 189 k-points): 27 s on 4 vCPUs (Intel Xeon).", "Together these used 3.3 vCPU-minutes."]}}